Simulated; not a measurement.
{"formula": "CsYCdSe3", "space_group": "Cmcm", "property": "relaxed structure and ground state", "method": {"name": "revPBE", "program": "dft", "in_general": "The crystal is relaxed with density functional theory in a plane-wave PAW code, using revPBE, a GGA functional, with spin. DFT starts from a learned potential's guess (PET-MAD or PET-OMat) where that lies near the starting structure, and from the starting structure too where the guess goes far. A few collinear magnetic orders are tried wherever a moment survives, and the relaxation keeps the starting symmetry unless such an order lowers it. All this is at 0 K, for perfectly ordered crystals, without zero-point energy, spin–orbit coupling, a Hubbard U or long-range dispersion forces."}, "values": {"volume_Å3_per_atom": 34.59, "density_g_per_cm3": 4.57, "formation_energy_eV_per_atom": -1.351, "band_gap_eV": 2.17, "least_direct_gap_eV": 2.17, "magnetic_order": "none"}, "structure": {"cell": {"a": 4.355, "b": 16.798, "c": 11.348}, "sites": [["Cs", "4c", 0, 0.2553, 0.25], ["Y", "4a", 0, 0, 0], ["Cd", "4c", 0, 0.5376, 0.25], ["Se", "4c", 0, 0.9407, 0.25], ["Se", "8f", 0, 0.3867, 0.5467]], "relaxed_in": "revPBE", "starting_structure": "a measured one from the Crystallography Open Database", "before_relaxation": {"space_group": "Cmcm", "cell": {"a": 4.239, "b": 15.819, "c": 11.064}, "sites": [["Cs", "4c", 0, 0.2576, 0.25], ["Y", "4a", 0, 0, 0], ["Cd", "4c", 0, 0.5423, 0.25], ["Se", "4c", 0, 0.9408, 0.25], ["Se", "8f", 0, 0.3796, 0.5451]]}}, "measured": ["Measured at 153 K: a = 4.239 Å, b = 15.819 Å and c = 11.064 Å (Mitchell et al., Inorganic Chemistry, 2003; COD 4313788). The relaxed volume is 11.9% larger. In the measured cell, the relaxed fractional coordinates put every atom within 0.12 Å of its measured place."], "notes_on_the_results": {"notes": ["Relaxed CsYCdSe₃: space group Cmcm, 12 atoms in the primitive cell, 34.59 Å³ per atom, 4.57 g/cm³", "Neighbours: Cs has 8 Se (2 at 3.80, 4 at 3.97 and 2 at 4.03 Å). Y has 6 Se (4 at 2.94 and 2 at 3.01 Å) [YSe₆ octahedron, angles 84 to 96°]. Cd has 4 Se (2 at 2.63 and 2 at 2.72 Å) [CdSe₄ tetrahedron, angles 106 to 122°]. Se1 has 2 Cd at 2.72 Å (106° apart), 2 Y at 3.01 Å and 2 Cs at 3.80 Å. Se2 has 1 Cd at 2.63 Å, 2 Y at 2.94 Å and 3 Cs (2 at 3.97 and 1 at 4.03 Å). The shortest Y–Cd distance is 3.63 Å.", "Formation energy: −1.351 eV per atom, from bcc Cs (space group Im-3m), hcp Y (space group P6_3/mmc), hcp Cd (space group P6_3/mmc) and trigonal Se (space group P3_121).", "Magnetism: no moments survive from a start with parallel spins.", "Band gap (revPBE): 2.17 eV, direct, at Γ."]}, "run_times": {"this_calculation": ["revPBE single point, 2 runs (12 atoms): 13 s (24 k-points, spin-polarised) and 29 s (120 k-points) on 4 vCPUs (AMD EPYC).", "revPBE relaxation (12 atoms, 24 k-points, 6 steps): 15 s on 4 vCPUs (AMD EPYC).", "revPBE single point with band energies, 2 runs (12 atoms, 24 k-points): 13 s (bands at 4 k-points) and 27 s (bands at 48 k-points) on 4 vCPUs (AMD EPYC).", "Together these used 6.5 vCPU-minutes."]}}